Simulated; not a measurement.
{"formula": "MgV2O4", "space_group": "P1", "property": "magnetic ground state among collinear orders", "method": {"name": "r²SCAN+U (U = 1 eV on V)", "program": "dft", "known_error": "On oxides and halides with a U in our tests, it told rightly whether a magnet has a net moment or is an antiferromagnet in 158 of 184, missed measured ordered moments by 0.3 μB on average, and gave an order to 10 of 11 that really have none. Its competing phases and elements may have used any of our builds. Put on one zero, their energies agreed within 0.13 meV per atom in nine of ten, but about one magnetic run in fifty ended in another state."}, "notes": ["The moments are spins alone, and a site's is that within a sphere whose radius is about 0.4 of its atom's shortest bond.", "A label such as V4 counts that element's sites, in the structure's order.", "In our tests on oxides, the gap in r²SCAN with a U missed measured ones by 0.5 eV on average, and was about as often too wide as too narrow.", "With a U, an order of the d orbitals can distort a crystal far more than it really does."], "caution": "Some of these results are doubtful; see the notes after them.", "structure": {"cell": {"a": 5.937, "b": 5.945, "c": 19.711, "alpha": 89.86, "beta": 81.68, "gamma": 60.37}, "sites": [["Mg", "1a", 0, 0, 0], ["Mg", "1a", 0.0033, 0.4964, 0.499], ["Mg", "1a", 0.0691, 0.213, 0.655], ["Mg", "1a", 0.2512, 0.1223, 0.3746], ["Mg", "1a", 0.5, 0.7487, 0.2492], ["Mg", "1a", 0.5031, 0.2476, 0.7499], ["Mg", "1a", 0.5666, 0.9632, 0.9061], ["Mg", "1a", 0.7505, 0.3744, 0.124], ["V", "1a", 0.0037, 0.5004, 0.9994], ["V", "1a", 0.0639, 0.7126, 0.1574], ["V", "1a", 0.25, 0.6284, 0.8766], ["V", "1a", 0.436, 0.0356, 0.0916], ["V", "1a", 0.4378, 0.537, 0.5945], ["V", "1a", 0.4981, 0.0023, 0.4995], ["V", "1a", 0.4984, 0.2494, 0.2492], ["V", "1a", 0.4979, 0.4997, 0.9993], ["V", "1a", 0.5048, 0.7543, 0.7499], ["V", "1a", 0.5651, 0.4639, 0.4062], ["V", "1a", 0.7519, 0.8762, 0.627], ["V", "1a", 0.9345, 0.786, 0.3422], ["V", "1a", 0.9366, 0.2881, 0.8438], ["V", "1a", 0.9978, 0.7527, 0.7495], ["V", "1a", 0.9994, 0.0017, 0.4999], ["V", "1a", 0.9996, 0.2483, 0.2495], ["O", "1a", 0.1048, 0.7048, 0.5614], ["O", "1a", 0.1074, 0.2032, 0.0592], ["O", "1a", 0.1253, 0.6804, 0.0588], ["O", "1a", 0.1277, 0.9516, 0.3085], ["O", "1a", 0.1293, 0.4234, 0.31], ["O", "1a", 0.129, 0.9277, 0.8103], ["O", "1a", 0.1329, 0.4563, 0.8107], ["O", "1a", 0.136, 0.1755, 0.5539], ["O", "1a", 0.3658, 0.791, 0.9393], ["O", "1a", 0.368, 0.3335, 0.9396], ["O", "1a", 0.3681, 0.8227, 0.4393], ["O", "1a", 0.3715, 0.0671, 0.1914], ["O", "1a", 0.3721, 0.296, 0.4404], ["O", "1a", 0.3766, 0.5686, 0.6926], ["O", "1a", 0.3916, 0.543, 0.1901], ["O", "1a", 0.4062, 0.0396, 0.6883], ["O", "1a", 0.6031, 0.4557, 0.8116], ["O", "1a", 0.6072, 0.9533, 0.3092], ["O", "1a", 0.6273, 0.4298, 0.3076], ["O", "1a", 0.629, 0.6744, 0.0589], ["O", "1a", 0.6291, 0.929, 0.8053], ["O", "1a", 0.6295, 0.2013, 0.0581], ["O", "1a", 0.6321, 0.1758, 0.5618], ["O", "1a", 0.6338, 0.706, 0.561], ["O", "1a", 0.8679, 0.0759, 0.1897], ["O", "1a", 0.8675, 0.8192, 0.4425], ["O", "1a", 0.8693, 0.0406, 0.6889], ["O", "1a", 0.87, 0.5453, 0.1909], ["O", "1a", 0.8717, 0.5808, 0.6899], ["O", "1a", 0.8747, 0.3197, 0.9417], ["O", "1a", 0.8912, 0.2933, 0.4399], ["O", "1a", 0.9066, 0.7893, 0.9385]], "relaxed_in": "r²SCAN+U (U = 1 eV on V)", "starting_structure": "a calculated one from the Alexandria database"}, "values": {"magnetic_order": "ferrimagnetic", "kind_of_order_is_decided_in_this_method": false, "net_moment_μB_per_formula_unit": 1.0, "magnetisation_T": 0.16, "site_moments_μB": {"V4": 1.47, "V13": 1.5, "V10": -1.46, "V5": 1.5, "V3": 1.49, "V2": -1.46, "V12": 1.46, "V11": 1.5, "V14": 1.52, "V9": -1.45, "V7": -1.5, "V16": 1.5, "V6": 1.5, "V15": -1.49, "V1": -1.48, "V8": 1.52}, "list_of_orders": [{"order": "spins opposed in half of the V–V pairs at 2.93 Å, all at 2.95 Å, all at 2.97 Å, 47% at 3.50 Å and none at 3.58 Å", "energy_meV_per_magnetic_atom": -10.9}, {"order": "the ground state's order (spins opposed in half of the V–V pairs at 2.93 Å, all at 2.95 Å, all at 2.97 Å, 41% at 3.50 Å and all at 3.58 Å)", "energy_meV_per_magnetic_atom": -10.8}, {"order": "spins opposed in half of the V–V pairs at 2.93 Å, all at 2.95 Å, all at 2.97 Å, 41% at 3.50 Å and none at 3.58 Å", "energy_meV_per_magnetic_atom": -10.4}, {"order": "spins opposed in half of the V–V pairs at 2.93 Å, all at 2.95 Å, half at 2.97 Å, 38% at 3.50 Å and none at 3.58 Å", "energy_meV_per_magnetic_atom": -6.6}, {"order": "spins opposed in all of the V–V pairs at 2.93 Å, none at 2.95 Å, none at 2.97 Å, 32% at 3.50 Å and none at 3.58 Å", "energy_meV_per_magnetic_atom": -1.0}, {"order": "parallel spins", "energy_meV_per_magnetic_atom": 0}]}, "ground_state": {"method": "r²SCAN+U", "program": "dft", "energy_above_hull_meV_per_atom": 52}, "notes_on_the_results": {"notes": ["By their coarse meshes of k-points, the list's energies can be several meV off.", "The crystal's relaxation began in space group Cm with 56 atoms in the primitive cell, and didn't keep that symmetry.", "The crystal lies 52 meV per atom above another structure of this formula, one from the Materials Project in space group I4_1/a.", "The magnetic order is undecided, since the lowest states are too close to rank with confidence. One of them has a net moment of 2.0 μB per formula unit, and the values are for another. Spins are opposed in all of the V14–V9 pairs at 2.92 Å and in all of the V11–V9 pairs at 2.93 Å.", "This is the lowest state found from 63 collinear starts. The list's distances and energies, per V, are from rougher runs with fewer k-points, on the structure relaxed from parallel spins. With the two compared states relaxed and with the full k-points, this state lies 16.1 meV per V below parallel spins. The order that is lowest in the list ends 0.6 meV per V above this one. The list leaves out further states, from −3.2 up.", "The electrons with a U may settle in several states, and this is the lowest that a search found in this cell. The orbitals with a U have less symmetry than the starting structure, and the atoms were free to follow."]}}